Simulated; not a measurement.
{"formula": "EuP6N12H4", "space_group": "Fmm2", "property": "Mössbauer parameters", "of": {"nucleus": "151Eu"}, "method": {"name": "r²SCAN", "program": "dft", "known_error": "In our tests its isomer shifts missed 26 measured ones by 1.3 mm/s on average, of a range of 14."}, "notes": ["The parameters are for atoms at rest. Velocities are for the γ ray of 21.54 keV. The coupling is eQVzz, for the ground level's tabulated quadrupole moment Q of +903 mb (Stone, IAEA, INDC(NDS)-0833, 2021).", "The isomer shift is against EuF₃, from the density at the nucleus by a straight line that is fitted to the measured shifts of 26 sites. It spreads the shifts of Eu(II) about half as widely again as they are measured. For Eu(III) it has held only in oxides and a fluoride. Beside Cl and Br, r²SCAN left that ion partly divalent, and its shift 4 mm/s too low. We haven't compared this nucleus's calculated couplings with measured ones.", "Spin–orbit coupling is left out, which can move the gradients at and beside Eu. In our tests it moved some heavy elements' by next to nothing, and Bi's in Bi₂Se₃ by over half.", "The gradients are those of the magnetic state, whose order, uneven filling of the orbitals or slight distortion can give a site a gradient or an asymmetry that the structure's symmetry forbids.", "The line was fitted to shifts from −13.6 to +0.8 mm/s, so one outside that range may be further off.", "The remaining notes are on the crystal's structure and ground state.", "r²SCAN can make the volume of a compound of divalent Eu 5% too small.", "r²SCAN puts europium's filled 4f states too high, so the real gap may be much wider than r²SCAN's.", "r²SCAN can choose the wrong magnetic order, or give one to a crystal that really has none."], "caution": "The crystal's structure or ground state is in some doubt; see the notes after the results.", "values": {"sites": {"Eu": {"isomer_shift_mm_per_s": -13.8, "quadrupole_coupling_mm_per_s": -20.21, "Vzz_1e21_V_per_m2": -16.1, "asymmetry": 0.04, "Vzz_axis": "along b"}}}, "structure": {"cell": {"a": 8.69, "b": 22.871, "c": 4.94}, "sites": [["Eu", "4a", 0, 0, 0.0049], ["P", "8c", 0, 0.2143, 0.4459], ["P", "16e", 0.1634, 0.0973, 0.4945], ["N", "8c", 0, 0.0715, 0.5856], ["N", "8c", 0, 0.2283, 0.1267], ["N", "16e", 0.1483, 0.1711, 0.5212], ["N", "16e", 0.1985, 0.0774, 0.1877], ["H", "16e", 0.247, 0.1911, 0.0089]], "relaxed_in": "r²SCAN", "starting_structure": "a guess, made by putting other elements into another crystal's structure, and relaxing or resizing it with learned potentials"}, "ground_state": {"method": "r²SCAN", "program": "dft", "energy_above_hull_meV_per_atom": 0, "magnetic_order": "ferromagnetic", "kind_of_order_is_decided_in_this_method": false}, "notes_on_the_results": {"notes": ["No hyperfine field is given, since in our tests at Eu and Gd its contact part was 3 to 8 times the whole measured field.", "The remaining notes are on the crystal's structure and ground state.", "The magnetic order is undecided, since the lowest states are too close to rank with confidence."]}, "run_times": {"this_property": ["r²SCAN single point with electric field gradients (23 atoms, 240 k-points, spin-polarised): 74 s on 16 vCPUs (Intel Xeon)."]}}